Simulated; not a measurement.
{"formula": "Sc3RhIn2AlGe2", "space_group": "Amm2", "property": "Bader charges", "method": {"name": "r²SCAN, with Bader's analysis of the density", "program": "our DFT code", "known_error": "In our tests on over 100 crystals, our DFT code's and VASP's mean charges of an element differed by 0.01 e in the median, and by about 0.3 e at most, in perchlorates, where our DFT code's match a calculation with all the electrons."}, "notes": ["A Bader charge is not an oxidation state: in a salt it's usually smaller, and in an alloy it also counts how the atoms share the space.", "Our own script averages the atoms' charges, and gives any maximum of the density on a bond between two like atoms of a non-metal or metalloid to those atoms.", "Electrons between the atoms, as in an electride, count as an atom's unless the density has a maximum there."], "values": {"mean_charges_e": {"Sc": 1.52, "Rh": -2.27, "In": -0.09, "Al": 1.55, "Ge": -1.83}, "mean_basin_volumes_Å3": {"Sc": 12.1, "Rh": 26.4, "In": 21.5, "Al": 8.9, "Ge": 27.9}}, "structure": {"cell": {"a": 4.102, "b": 12.113, "c": 6.858}, "sites": [["Sc", "2a", 0, 0, 0], ["Sc", "4d", 0, 0.2027, 0.376], ["Rh", "2a", 0, 0, 0.5549], ["In", "4e", 0.5, 0.1244, 0.7015], ["Al", "2b", 0.5, 0, 0.3408], ["Ge", "4e", 0.5, 0.1602, 0.0893]], "relaxed_in": "r²SCAN", "starting_structure": "a calculated one from the Open Quantum Materials Database"}, "ground_state": {"method": "r²SCAN", "program": "our DFT code", "energy_above_hull_meV_per_atom": 45, "magnetic_order": "none"}, "run_times": {"this_property": ["Our DFT code, r²SCAN single point with Bader charges (9 atoms, 480 k-points): 53 s on 4 vCPUs (AMD EPYC)."]}}